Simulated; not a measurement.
{"formula": "Sc10As3P3", "space_group": "P-62m", "property": "magnetic ordering temperature, exchange couplings and magnons", "method": {"name": "r²SCAN linear response, with a classical Monte Carlo", "program": "The DFT code and UppASD 6.0.2"}, "notes": ["The spins are turned slightly, with all the electrons free to relax, and the energy is mapped on E = −Σ J e·e over pairs of unit vectors, so a positive J favours parallel spins.", "The Curie–Weiss temperature is much rougher than an ordering temperature, and can have the wrong sign where couplings compete.", "A coupling's neighbours are the number of such pairs that an atom of its first site has, on average.", "An element's sites are numbered as they come in the structure."], "caution": "Some of these results are doubtful; see the notes after them.", "structure": {"cell": {"a": 7.829, "c": 5.628}, "sites": [["Sc", "3f", 0.2504, 0, 0], ["Sc", "3g", 0.7493, 0, 0.5], ["Sc", "4h", "1/3", "2/3", 0.2545], ["As", "3f", 0.614, 0, 0], ["P", "3g", 0.3823, 0, 0.5]], "relaxed_in": "r²SCAN", "starting_structure": "a calculated one from the Alexandria database"}, "values": {"neel_temperature_K": 54, "mean_field_temperature_K": 143, "curie_weiss_temperature_K": 138, "model_keeps_the_order": true, "magnon_bandwidth_meV": 280, "mean_spins_with_what_they_induce_μB": {"Sc3": 0.49}, "chief_couplings": [{"pair": "Sc3–Sc3", "distance_Å": 2.76, "neighbours": 1, "spins": "parallel", "J_meV": 15.4}, {"pair": "Sc3–Sc3", "distance_Å": 2.86, "neighbours": 1, "spins": "parallel", "J_meV": 13.9}, {"pair": "Sc3–Sc3", "distance_Å": 4.52, "neighbours": 3, "spins": "opposed", "J_meV": -2.0}, {"pair": "Sc3–Sc3", "distance_Å": 5.3, "neighbours": 3, "spins": "opposed", "J_meV": 1.0}, {"pair": "Sc3–Sc3", "distance_Å": 5.35, "neighbours": 3, "spins": "opposed", "J_meV": 0.8}, {"pair": "Sc3–Sc3", "distance_Å": 5.63, "neighbours": 2, "spins": "parallel", "J_meV": 3.4}]}, "ground_state": {"method": "r²SCAN", "program": "dft", "energy_above_hull_meV_per_atom": 22, "magnetic_order": "antiferromagnetic", "kind_of_order_is_decided_in_this_method": false}, "notes_on_the_results": {"notes": ["No d or f shell in it has a moment of over 0.25 μB, so the model takes the atoms with the largest moments for its spins. Such moments needn't act as rigid spins, so its temperatures may be far off.", "In this calculation it is a metal.", "All of one atom's couplings add up to: Sc3 +37.0 meV. In such a sum each counts as positive where it favours this order. The model fades them out between 12 and 24 Å, and each sum is of the faded ones, though the chief couplings are given whole. In the model, parallel spins lie 0.68 meV per spin above this order, with the structure held.", "In the model this order is stable against every small turn, so no spiral, canting or other order lies lower.", "Moments this small change their size as they turn, which the model leaves out, so the temperatures may be wrong by a factor of two or more.", "The magnons are from linear spin-wave theory without anisotropy, and long waves travel at 7.6 km/s in the fastest direction. The long waves' speed in the slowest direction couldn't be settled. But the long waves depend too much on distant couplings for that to be given as a value. The higher magnons would be broadened by the electrons' spin flips. The model holds these small moments at a fixed size, so its magnons may be far off.", "The response is on a k-mesh of 441 points, with a smearing of 0.1 eV.", "A metal's distant couplings converge slowly. In our test on 142 metals of up to 16 atoms, by the force theorem, a k-mesh 1.5 times as fine, with the couplings faded out by 36 Å, changed the mean-field temperature by a median 1%. It changed those stiffnesses and magnon speeds that we would give as values by a median 3%, and one in ten by over 14%, and it reversed the order's stability against small turns in 9 of the metals.", "The remaining notes are on the crystal's structure and ground state.", "The magnetic order is undecided, since the lowest states are too close to rank with confidence. DFT often gives a metal weak moments that the real one lacks, so this one's may not be real."]}, "run_times": {"this_property": ["r²SCAN single point (16 atoms, 80 k-points, spin-polarised, light settings): 19 s on 4 vCPUs (AMD EPYC).", "r²SCAN single point with exchange couplings (16 atoms, 441 k-points, spin-polarised): 16 min on 16 vCPUs (Intel Xeon).", "UppASD, classical Heisenberg Monte Carlo temperature scan with the model's ground state and spin waves (4 spins and 1,568 couplings per cell, supercells of some thousands of spins): 6.0 min on 2 vCPUs (AMD EPYC).", "Together these used 4.4 vCPU-hours."]}}